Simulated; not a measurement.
{"formula": "CaFe2(SeO3)4", "space_group": "P1", "property": "relaxed structure and formation energy", "method": {"name": "r²SCAN+U (U = 2.5 eV on Fe)", "program": "dft", "known_error": "On oxides and halides with a U in our tests, it missed measured formation enthalpies by 0.03 eV per atom and volumes by 1% on average. Its competing phases and elements may have used one too. Put on one zero, their energies agreed within 0.13 meV per atom in nine of ten, but about one magnetic run in fifty ended in another state."}, "notes": ["A learned potential took the relaxation's first steps, and DFT finished it. No distortion of lower symmetry was looked for, except any that an order of spins or orbitals brings, so the crystal may be unstable against one.", "The hull is built from a list of measured and predicted phases of these elements, in the same method. Most of those were relaxed by a learned potential and then loosely by DFT, which in a few left the potential's cell as it was.", "The energies of the metals with a U, and of O₂, F₂ and Cl₂, each have a shift that is fitted to measured formation enthalpies.", "A label such as Fe1 counts that element's sites, in the structure's order.", "The formation energy is relative to fcc Ca, Fe's fitted energy, trigonal Se and O₂'s fitted energy.", "Our list of phases has no other structure of this formula, so none was compared.", "Its gap is called direct or indirect in the zone of the magnetic cell, which is twice as large as the crystal's primitive cell and folds its bands.", "In our tests on oxides, the gap in r²SCAN with a U missed measured ones by 0.5 eV on average, and was about as often too wide as too narrow.", "r²SCAN+U can choose the wrong magnetic order, or give one to a crystal that really has none."], "values": {"formation_energy_eV_per_atom": -1.44, "energy_above_hull_meV_per_atom": 4, "band_gap_eV": 2.39, "gap_is_direct": true, "least_direct_gap_eV": 2.39, "density_g_per_cm3": 4.21, "volume_Å3_per_atom": 13.69, "magnetic_order": "antiferromagnetic", "kind_of_order_is_decided_in_this_method": true, "net_moment_μB_per_formula_unit": 0.0, "dimensions_of_bonding": 3, "is_polar": true, "nearest_neighbours_Å": {"Se–O": 1.69, "Fe–O": 1.97, "Ca–O": 2.38}, "neighbours": {"Ca": "7 O at 2.38 to 2.84 Å", "Fe1": "6 O at 1.97 to 2.08 Å [FeO₆ octahedron, angles 82 to 96°]", "Fe2": "6 O at 1.98 to 2.13 Å [FeO₆ octahedron, angles 83 to 98°]", "Se1, Se2, Se3 and Se4": "3 O at 1.69 to 1.74 Å [SeO₃ trigonal pyramid]", "O1, O2, O5, O6 and O9": "1 Se at 1.69 to 1.70 Å and 1 Fe at 1.97 to 1.98 Å (Se–O–Fe 125 to 140°)", "O3, O4, O8, O10, O11 and O12": "1 Se at 1.70 to 1.74 Å, 1 Fe at 2.02 to 2.13 Å (Se–O–Fe 111 to 124°) and 1 Ca at 2.38 to 2.60 Å", "O7": "1 Se at 1.72 Å, 1 Fe at 2.03 Å (Se–O–Fe 122°) and 1 Ca at 2.84 Å"}, "shortest_distances_of_other_pairs_Å": {"Ca–Fe": 3.6}, "lowest_mixture_of_other_formulas": [{"formula": "Ca3Fe2(SeO3)6", "space_group": "R-3c", "share_of_atoms": 0.509, "formation_energy_eV_per_atom": -1.695, "structure_is_from": "the Materials Project"}, {"formula": "Fe2(SeO3)3", "space_group": "P6_3/m", "share_of_atoms": 0.491, "formation_energy_eV_per_atom": -1.183}], "energy_above_that_mixture_meV_per_atom": 4}, "structure": {"cell": {"a": 5.213, "b": 6.705, "c": 7.518, "alpha": 93.88, "beta": 92.56, "gamma": 96.55}, "sites": [["Ca", "1a", -0.0124, -0.0005, 0.0009], ["Fe", "1a", 0.1003, 0.9895, 0.4758], ["Fe", "1a", 0.5905, 0.4881, 0.9711], ["Se", "1a", 0.0781, 0.4379, 0.7191], ["Se", "1a", 0.1125, 0.5389, 0.2294], ["Se", "1a", 0.5899, 0.7921, 0.6473], ["Se", "1a", 0.6021, 0.1822, 0.2952], ["O", "1a", 0.0913, 0.6977, 0.4108], ["O", "1a", 0.1013, 0.2808, 0.5359], ["O", "1a", 0.2294, 0.3231, 0.888], ["O", "1a", 0.2975, 0.0606, 0.2493], ["O", "1a", 0.4257, 0.992, 0.621], ["O", "1a", 0.4315, 0.5866, 0.1888], ["O", "1a", 0.5329, 0.7515, 0.8661], ["O", "1a", 0.6799, 0.2347, 0.0812], ["O", "1a", 0.7587, 0.3866, 0.7574], ["O", "1a", 0.7855, 0.9879, 0.3039], ["O", "1a", 0.8975, 0.9163, 0.6898], ["O", "1a", 0.9526, 0.6508, 0.0624]], "relaxed_in": "r²SCAN+U (U = 2.5 eV on Fe)", "before_relaxation": {"source": "a guess, made by putting other elements into another crystal's structure, and relaxing or resizing it with learned potentials", "space_group": "P1", "cell": {"a": 5.179, "b": 6.732, "c": 7.466, "alpha": 93.19, "beta": 91.65, "gamma": 95.91}, "sites": [["Ca", "1a", 0, 0, 0], ["Fe", "1a", 0.0995, 0.9894, 0.4756], ["Fe", "1a", 0.5924, 0.4887, 0.9718], ["Se", "1a", 0.0855, 0.4381, 0.7171], ["Se", "1a", 0.1059, 0.5378, 0.2318], ["Se", "1a", 0.5905, 0.7922, 0.647], ["Se", "1a", 0.6016, 0.182, 0.2963], ["O", "1a", 0.0891, 0.7002, 0.4123], ["O", "1a", 0.1045, 0.278, 0.5343], ["O", "1a", 0.2332, 0.3237, 0.8896], ["O", "1a", 0.2989, 0.0589, 0.249], ["O", "1a", 0.422, 0.9919, 0.6174], ["O", "1a", 0.4298, 0.5775, 0.1905], ["O", "1a", 0.5206, 0.7493, 0.8663], ["O", "1a", 0.6872, 0.2351, 0.0803], ["O", "1a", 0.7621, 0.3932, 0.7572], ["O", "1a", 0.7873, 0.9872, 0.3076], ["O", "1a", 0.8961, 0.9178, 0.6922], ["O", "1a", 0.9517, 0.651, 0.0606]]}}, "notes_on_the_results": {"notes": ["Through its 7 O, Ca shares edges with 2 Fe and 2 Se, and corners with 3 Fe and 3 Se. Through its 6 O, Fe1 shares an edge with 1 Ca, and corners with 1 Ca and 6 Se. Through its 6 O, Fe2 shares an edge with 1 Ca, and corners with 2 Ca and 6 Se. Through their 3 O, Se1 and Se2 each share corners with 1 Ca and 3 Fe. Through its 3 O, Se3 shares an edge with 1 Ca, and corners with 3 Fe. Through its 3 O, Se4 shares an edge with 1 Ca, and corners with 1 Ca and 3 Fe.", "The relaxed crystal is itself among the listed phases, one built by analogy with a form of PbFe₂Se₄O₁₂.", "Occupations of the d shells' natural orbitals, out of 1 for each spin, with U = 2.5 eV on Fe: Fe1, majority 1.00 × 3, 0.99 × 2 and minority 0.26, 0.23, 0.10, 0.08 × 2; Fe2, majority 1.00 × 3, 0.99 × 2 and minority 0.26, 0.23, 0.10, 0.08, 0.07."]}, "run_times": {"relaxation_and_ground_state": ["The learned potential PET-OMat, first guess at the structure, which DFT may not use (19 atoms): 10 s on 4 vCPUs (AMD EPYC).", "r²SCAN+U single point, 26 runs (spin-polarised): from 14 s (19 atoms, 40 k-points) to 87 s (38 atoms, 84 k-points) on 16 vCPUs (AMD EPYC), summing to 11 min.", "r²SCAN+U single point (19 atoms, 40 k-points, light settings): 24 s on 4 vCPUs (AMD EPYC).", "r²SCAN+U relaxation, 3 runs (19 atoms, spin-polarised): from 35 s (40 k-points, 6 steps) to 98 s (72 k-points, 12 steps) on 16 vCPUs (AMD EPYC), summing to 3.7 min.", "r²SCAN+U search for the lowest filling of the orbitals (19 atoms, 12 k-points, spin-polarised, light settings): 42 s on 4 vCPUs (AMD EPYC).", "r²SCAN+U single point with band energies, 2 runs (38 atoms, 84 k-points, spin-polarised): 2.3 min (bands at 30 k-points) and 4.3 min (bands at 108 k-points) on 16 vCPUs (AMD EPYC).", "Together these used 5.9 vCPU-hours."]}}